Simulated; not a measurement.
{"material": "amorphous Zr₆₄Pt₂₃W₈Cu₅", "family": "amorphous metals", "design": {"base": "Zr", "second": "Cu", "second_percent": 5, "third": "Pt", "third_percent": 23, "fourth": "W", "fourth_percent": 8}, "nominal_atomic_percent": {"Cu": 5.0, "Pt": 23.0, "W": 8.0, "Zr": 64.0}, "method": "One cell of this glass, which learned potentials quenched from the melt and DFT then relaxed. One cell's values scatter about the glass's. So fast a quench leaves more disorder than a real glass has, and the composition may really crystallise or unmix. VASP then calculated the cells in r²SCAN at one k-point, without spin. A cell counts as relaxed if no force is over 0.15 eV/Å. For the moduli, our DFT code relaxed the atoms of this cell further, to a tolerance of 0.01 eV/Å, in r²SCAN at one k-point, at VASP's volume and with spin treated as in VASP. Atoms moved by up to 1.09 Å, so the moduli are of a slightly different structure from the other values'. Our DFT code then relaxed the atoms again under each of six strains, at ±1%. A cell gives no moduli if an atom then moves by over 0.15 Å. One k-point is coarse for a metal, so a finer mesh could move the moduli either way. The moduli are Voigt's averages, an upper bound. Neighbours are counted within the mean of their solid-angle shells, and their means are over the atoms. The mean bond length averages each kind of bond's median. The formation energy is from the elements' crystals and molecules, whose runs had their own cutoff and k-meshes, with no correction.", "check_against_measurements": {"summary": "Against measurements on amorphous metals, this method's mean error, and its root-mean-square error in a change, were: density 3% high and 9% (31 cases); Young's modulus 9% low and 17% (58 cases, and 2 with no value). Over amorphous materials of all sorts, they were 1% high and 2% for 50 bond lengths, and 1% high and 13% for 53 coordination numbers. No formation energy or thermal conductivity was compared. Magnetisations were compared almost only for alloys rich in Fe, Co and Ni. The spins start parallel, so a dilute alloy can keep a moment here and really be no ferromagnet, as Co₄₅Y₅₅ did, with 0.12 T. Moduli for which DFT relaxed the atoms under strain, as here, weren't compared with measurements. In those that were, a learned potential proposed how the atoms shift, which relaxes them less fully, and so gives stiffer values. So this record's method is probably further below measured moduli, on average, than that comparison shows.", "properties": {"density": {"bar": "missed, with an error in a change of 9%, against a bar of 5.5% and 80% for predicting no change", "least_change_taken_as_resolved": "10%"}, "Young's modulus": {"bar": "unchecked", "least_change_taken_as_resolved": "22%"}}}, "atoms_in_the_cell": {"Cu": 4, "Pt": 23, "W": 8, "Zr": 63}, "density_g_per_cm3": 9.915, "youngs_modulus_gpa": 79.031, "mean_coordination": 12.306, "mean_bond_length_angstrom": 3.08, "formation_energy_ev_per_atom": -0.431, "bulk_modulus_gpa": 126.143, "shear_modulus_gpa": 28.315, "failures": [], "structure_from_the_learned_potential": {"cubic_cell_side_angstrom": 12.608, "positions_angstrom": {"Cu": [[0.753, 4.11, 5.598], [5.742, 11.015, 12.318], [4.725, 7.88, 1.475], [10.218, 6.28, 2.403]], "Pt": [[10.575, 2.295, 8.258], [7.756, 5.554, 10.304], [2.362, 0.215, 0.886], [6.958, 0.418, 11.301], [5.216, 9.227, 6.931], [10.469, 11.076, 1.932], [11.926, 6.049, 9.542], [11.422, 2.25, 11.241], [3.104, 10.006, 8.985], [8.333, 4.72, 5.678], [1.132, 2.612, 1.52], [9.078, 6.605, 7.931], [7.8, 0.203, 6.912], [7.026, 0.174, 3.392], [1.258, 10.967, 5.017], [11.857, 8.313, 2.457], [3.078, 5.916, 10.472], [4.404, 0.805, 4.697], [10.647, 10.176, 9.309], [9.914, 12.317, 11.524], [7.286, 8.801, 4.701], [5.459, 5.196, 8.918], [10.782, 4.552, 4.27]], "W": [[5.843, 5.076, 4.199], [7.075, 8.048, 12.409], [3.375, 10.181, 1.043], [2.713, 5.809, 4.83], [1.216, 8.873, 0.269], [1.534, 1.613, 11.373], [8.475, 4.35, 3.024], [4.05, 5.615, 2.451]], "Zr": [[11.773, 0.729, 0.842], [3.654, 10.634, 3.668], [0.625, 10.533, 7.968], [12.295, 2.511, 3.828], [0.801, 4.552, 11.429], [5.64, 11.117, 9.033], [0.671, 10.789, 2.014], [1.882, 0.628, 3.599], [2.619, 2.348, 6.459], [8.872, 10.87, 4.179], [4.279, 0.634, 11.264], [12.015, 0.074, 9.739], [11.447, 12.429, 4.137], [8.083, 10.277, 10.942], [1.809, 11.111, 11.278], [11.795, 6.797, 0.122], [11.462, 10.034, 11.959], [4.347, 8.949, 11.451], [2.615, 6.718, 0.301], [0.51, 2.957, 8.852], [6.736, 6.719, 6.687], [10.979, 4.752, 7.032], [11.427, 8.013, 7.615], [7.691, 3.75, 8.052], [4.872, 0.338, 1.795], [8.53, 5.434, 0.248], [11.062, 3.899, 1.113], [2.362, 0.465, 8.926], [9.262, 1.719, 2.828], [1.006, 5.14, 2.39], [8.647, 0.795, 9.313], [3.476, 3.362, 0.331], [3.882, 7.41, 8.375], [9.293, 8.612, 1.21], [6.165, 11.296, 5.558], [6.598, 2.429, 4.937], [5.447, 5.81, 12.035], [4.766, 7.785, 4.527], [6.361, 3.042, 10.876], [1.457, 5.705, 7.686], [2.122, 8.448, 6.163], [9.631, 7.676, 10.51], [2.017, 8.054, 3.081], [3.4, 3.318, 9.715], [4.557, 4.412, 6.57], [6.273, 3.354, 1.736], [8.859, 2.279, 12.514], [8.346, 9.528, 7.577], [10.117, 4.299, 10.31], [11.695, 9.486, 4.874], [6.574, 7.972, 9.587], [5.464, 1.447, 7.986], [3.356, 11.703, 6.616], [7.053, 6.756, 2.495], [9.467, 7.249, 5.009], [9.668, 1.983, 5.786], [6.297, 9.891, 2.068], [3.533, 3.234, 3.55], [8.146, 12.101, 1.05], [12.495, 6.622, 4.898], [0.191, 0.831, 6.595], [10.391, 11.622, 6.963], [1.124, 7.995, 10.232]]}}, "structure_relaxed_by_dft": {"cubic_cell_side_angstrom": 12.605, "positions_angstrom": {"Cu": [[1.415, 4.086, 6.188], [5.922, 10.9, 12.372], [4.531, 7.937, 1.374], [10.163, 6.36, 2.462]], "Pt": [[10.756, 2.293, 8.147], [7.715, 5.53, 10.328], [2.363, 0.282, 0.875], [7.011, 0.304, 11.234], [5.176, 9.211, 6.919], [10.586, 10.939, 2.063], [12.083, 5.958, 9.72], [11.307, 2.198, 11.092], [3.031, 10.163, 9.045], [8.166, 4.681, 5.677], [0.932, 2.536, 1.76], [9.015, 6.469, 7.921], [7.911, 0.418, 6.946], [7.106, 0.263, 3.365], [1.224, 10.958, 4.906], [11.959, 8.302, 2.308], [2.414, 5.632, 9.842], [4.477, 0.582, 4.604], [10.78, 10.126, 9.327], [9.943, 12.315, 11.408], [7.162, 8.947, 4.764], [5.283, 5.231, 9.096], [10.564, 4.528, 4.311]], "W": [[5.812, 5.042, 4.238], [6.967, 8.038, 12.419], [3.529, 10.443, 0.973], [2.64, 5.871, 4.713], [1.484, 8.794, 0.287], [1.505, 1.528, 11.324], [8.354, 4.439, 2.963], [4.009, 5.56, 2.343]], "Zr": [[11.745, 0.697, 0.714], [3.783, 10.535, 3.712], [0.537, 10.44, 7.757], [0.061, 3.003, 4.332], [0.555, 4.165, 11.651], [5.725, 11.01, 9.049], [0.791, 10.77, 2.024], [1.949, 0.655, 3.608], [2.995, 2.043, 6.425], [8.875, 11.001, 4.148], [4.344, 0.347, 11.306], [12.035, 0.078, 9.608], [11.565, 0.022, 4.061], [8.201, 10.221, 10.869], [1.66, 11.141, 11.37], [11.831, 6.834, 0.055], [11.395, 9.994, 12.035], [4.293, 9.006, 11.397], [2.626, 6.429, 12.37], [0.704, 3.109, 8.778], [6.654, 6.748, 6.696], [10.974, 4.783, 7.027], [11.199, 8.033, 7.489], [7.581, 3.771, 8.09], [4.928, 0.356, 1.82], [8.518, 5.51, 0.242], [11.069, 3.885, 1.486], [2.413, 0.426, 8.927], [9.296, 1.771, 2.863], [1.132, 5.274, 2.064], [8.734, 1.042, 9.377], [3.337, 3.221, 0.483], [3.803, 7.559, 8.536], [9.272, 8.578, 1.157], [6.278, 11.439, 5.759], [6.434, 2.436, 5.103], [5.367, 5.705, 11.997], [4.765, 7.691, 4.555], [6.399, 2.919, 10.948], [1.132, 6.222, 7.53], [2.229, 8.514, 6.014], [9.731, 7.645, 10.517], [2.153, 8.012, 2.925], [3.514, 3.134, 9.973], [4.312, 4.596, 6.73], [6.194, 3.304, 1.788], [8.89, 2.356, 12.585], [8.338, 9.502, 7.544], [10.092, 4.312, 10.182], [11.617, 9.518, 4.796], [6.649, 7.928, 9.602], [5.522, 1.328, 8.146], [3.435, 11.583, 6.651], [6.909, 6.73, 2.457], [9.293, 7.282, 4.951], [9.689, 2.078, 5.75], [6.362, 9.838, 2.164], [3.438, 3.276, 3.63], [8.306, 12.075, 1.008], [12.378, 6.523, 4.632], [0.258, 0.817, 6.625], [10.402, 11.64, 6.894], [0.84, 8.266, 10.226]]}}, "run_times": ["tight r²SCAN relaxation in our DFT code, 6 runs (98 to 102 atoms): 57 to 334 s each on 16 vCPUs (AMD EPYC, Intel Xeon).", "r²SCAN relaxations in our DFT code at a strain of each sign, 30 runs (98 to 102 atoms): 122 to 523 s each on 16 vCPUs (AMD EPYC, Intel Xeon)."]}